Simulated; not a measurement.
{"defect": "a vacancy of Ga", "passivant": "3 H", "place": "3.5 Å into the GaN from interface 1, the Ga face, (0001), of GaN under Al₂SiO₅", "stack": "Al₂SiO₅ on GaN(0001)", "series": ["H at one Ga vacancy (at Ga113, a vacancy of Ga) in a stack of Al₂SiO₅ on GaN(0001), by the number of passivating atoms"], "model": "The clean cell has 275 atoms and is 11.5 × 11.5 Å in the plane. It repeats 13 Å of GaN and 11 Å of amorphous Al₂SiO₅, with no vacuum. The cell is a periodic stack of 13 Å of GaN(0001), at its own r²SCAN lattice in the plane, and 11 Å of amorphous Al₂SiO₅, of about 2.8 g/cm³. The channel's two faces have 14 Ga–O, 7 N–Al, 5 N–Si, 3 N–H and 1 Ga–H bonds. The film has just enough oxygen to close every shell. The learned potentials NEP89 and PET-MAD melted the film and cooled it over about 110 ps, with restraints that kept the faces' chosen bonds, the layers and a small dipole, and kept it from crystallising. It was chosen from several such quenches for a clean gap and a weak field in the channel, in r²SCAN. r²SCAN made and undid 12 defects in it, to let it settle, and relaxed its atoms and its period. A real interface has many local structures, and this is only one model.", "method": "Plane-wave PAW DFT in our DFT code, with waves that fade out about a cutoff of 510 eV and end at 561, the one k-point (¼, ¼, ¼) and 0.01 eV of Gaussian smearing. The meta-GGA r²SCAN and the screened hybrid HSE06 each relaxed all the atoms, at a fixed lattice. The learned potential PET-MAD, which knows no charge, relaxed 84 starts of the bare defect and 62 with the passivant, and proposed their forms. Rough neutral single points, and then the relaxed states' orbitals, suggested which charges could be stable with the Fermi level between about -0.3 and 3.5 eV on HSE06's scale below. No charge past ±4 was tried, nor past ±2 in a cell that differs from the clean one only by an O atom or an added H. This case is an exception, as its search went on to +7. r²SCAN relaxed the likeliest forms, and any that were built by rule, with the charge +4, +3, +2, +1, 0, −1, −2 or −3 when bare and +7, +6, +5, +4, +3, +2, +1 or 0 with the passivant. In each charge that the bare defect or the passivated one held, it also relaxed any new form among the lowest two that another learned potential found from those forms and 32 or more distortions. For the bare and the passivated defect that search had two rounds, whose starts and forms are counted together, repeats included. The second had more and other distortions, and handed up to twice as many forms to r²SCAN. At the last, one or more charges were also relaxed from the next charge's atoms. In the end, in the model of the images, one Gaussian and its dipole were replaced, unless that gave a lower energy, by three Gaussian charges of either sign, at the defect's centre and 4 Å above and below it, which add up to its own and are fitted to the far atoms' potential. The forms were then ranked again. HSE06 relaxed the lowest of them, and further starts. Each charge's lowest state was then solved again with a free spin and a search for lower electronic states. A charge counts only if it stays at the defect, and its periodic images are removed by this study's own solution of Komsa and Pasquarello's model for layered dielectrics. The single points are only of the charges that HSE06 holds. So small a cell can't show a shallow level. A layer's band edges are calculated apart, in the same functional on a k-mesh, and lined up by the potential at its inner atoms. They are the bulk material's, and lack a thin layer's confinement, though a monolayer's are those of the lone sheet. A crystal's have r²SCAN's shift from spin–orbit coupling, which nothing else has, and a glass's lie in the tails of its bands. No energy has vibrations or temperature.", "known_errors": "Against 10 measured activation energies of H₂'s reaction with dangling bonds and of the H's loss, with zero-point terms, HSE06 was 0.35 eV off on average (16% of their size). That missed our marks, but beat predicting no change between like cases. The others' mean misses were: HISS 0.36 eV (17%), r²SCAN 0.39 eV (18%). At the Si and Ge of a channel, its barriers counted from H₂ in the gas were on average 0.33 eV too low (21%), and its energies to free an H atom 0.48 eV too high (18%). Some of the measured barriers count from H₂ dissolved in the oxide, which could move that first error by 0.1 eV (6%) either way. Those are all in Si, SiGe, SiC or SiO₂, and no other material's, passivant's or step's energy was checked. r²SCAN's anharmonic X–H stretches were on average 2.6% from 12 measured ones, some of them on free surfaces. That failed our check, as it did no better between like cases than predicting no change. Against 10 measured levels of dangling bonds at Si and SiC under SiO₂, HSE06 was 0.58 eV off on average (28% of the gap). That failed our check, as it did no better between like cases than predicting no change. On Si its +1/0 levels were on average 0.31 eV too low (28%), and its 0/−1 levels 0.13 eV too high (12%). On SiC those of a C adatom over a second-layer C, which may not be the measured centre, were 2.01 eV too high (62%). On the hollow site, which was tried afterwards, its +1/0 level was 0.43 eV too low (13%), and its 0/−1 level 0.92 eV too high (28%). Against 46 measured levels of main-group defects in bulk crystals, placed in the middle of such stacks' channels, HSE06 gave a value for 43, and was 0.13 eV off on average (7% of the gap). That missed our marks, but beat predicting no change between like cases. Against 24 measured levels of transition metals placed likewise, HSE06 was 0.18 eV off on average (13% of the gap). That passed our check. Against 9 measured levels in insulators, which are less surely assigned, HSE06 gave a value for 7, and was 0.54 eV off on average (8% of the insulator's calculated gap), mostly too low. That missed our marks, but beat predicting no change between like cases. Against 36 measured valence offsets at insulators, HSE06 was 0.73 eV off on average (36% of their size), mostly too low. That missed our marks, but beat predicting no change between like cases. HSE06's isotropic hyperfine couplings were a median of 22% from 9 measured ones. That missed our marks, but beat predicting no change between like cases. A 4×4 k-mesh moved r²SCAN's formation energies of seven defects by up to 0.03 eV (about 1%) in a stack on Si that is 12 Å wide, and a Si vacancy's by 0.18 eV (about 5%) in one of 11 Å. The search for forms had one round unless the method says two, and it can miss a lower one, above all in a glass. After one round, a harder search put some charge over 0.1 eV lower in r²SCAN in 18 of 70 random defects, by 0.55 eV on average (19% of those formation energies) and up to 1.3. After two, a third round did so in 8 of 50 others, by 0.47 eV on average (23% of those formation energies) and up to 1.0. A state with fewer than two unpaired electrons had our DFT code's light search for lower electronic states, and its standard one lowered none of 180 such states. In 139 defects, VASP's r²SCAN levels on the same structures differed by 0.02 eV on average (0.8% of the first layer's HSE06 gap). In 73 cases drawn at random, a wider search from another seed found a passivated form over 0.1 eV lower in r²SCAN for 21, by up to 3.44 eV (74% of its binding energy). In 69 cases, VASP's r²SCAN binding energy on the same structures differed by 0.03 eV on average (0.5%).", "notes": ["The lone interstitial: In HSE06's charge +1 it brings the new bonds Ga55–H276 and N70–H276. In HSE06's charge −1 it brings the new bonds Ga46–H276, Ga55–H276 and Ga60–H276.", "Bare: In HSE06's charge +4, +3 and +2 a neighbouring N has moved into the vacant site and left its own, which makes another defect. So a level between such a charge and another joins two different defects.", "Bare: In HSE06 these atoms have left their sites in the clean stack, by up to 2.5 Å: in charge +4, +3 and +2, O247; in charge +1, N128 and O247. The energies and levels of such a charge include that rearrangement.", "Bare: In charge +1 the atoms ended in different forms in HSE06 and r²SCAN, so part of their difference is one of structure.", "With the passivant: In HSE06 these atoms have left their sites in the clean stack, by up to 3.2 Å: in charge +6, +5, +4, +3 and +2, N128 and O247. The energies and levels of such a charge include that rearrangement.", "With the passivant: In HSE06 the far atoms' potential fits the model of charge +6, +5, +4, +3 and +2 poorly, so its correction is less sure.", "With the passivant: In charge +6 it lies 4.6 Å into the GaN from interface 1, the Ga face, (0001), of GaN under Al₂SiO₅.", "With the passivant: In charge +5 it lies 4.6 Å into the GaN from interface 1, the Ga face, (0001), of GaN under Al₂SiO₅.", "With the passivant: In charge +4 it lies 4.6 Å into the GaN from interface 1, the Ga face, (0001), of GaN under Al₂SiO₅.", "With the passivant: In charge +3 it lies 4.6 Å into the GaN from interface 1, the Ga face, (0001), of GaN under Al₂SiO₅.", "With the passivant: In charge +2 it lies 4.5 Å into the GaN from interface 1, the Ga face, (0001), of GaN under Al₂SiO₅.", "With the passivant: At a level outside the gap of GaN, one of the two charges would in time give its carrier to those bands. It stays at the defect here, since this thin cell's gap is wider or its own atoms hold it."], "conventions": "Edges, levels and orbitals count from each functional's own valence edge of GaN, where that layer comes nearest to the bare defect, though a lone interstitial inside that layer counts from the edge at its own place. A built-in field makes that edge vary with depth, which moves any energy that changes the charge. A binding energy is what it takes to remove the passivant, and a reaction energy is negative where passivation gives energy off. An energy at an edge or at mid-gap has the Fermi level there in GaN, and each defect in its lowest held charge. Atoms keep their numbers in the clean stack, added ones follow those, and z runs across the layers. Each near atom is at its periodic image nearest the defect, so a bond may cross the cell's edge. An IAO charge is an atom's charge in our DFT code's intrinsic atomic orbitals.", "band_edges_eV": {"HSE06": {"GaN": {"valence": 0.0, "conduction": 3.21}, "amorphous Al₂SiO₅": {"valence": -0.78, "conduction": 4.93}}, "HISS": {"GaN": {"valence": 0.0, "conduction": 4.06}, "amorphous Al₂SiO₅": {"valence": -1.03, "conduction": 5.73}}, "TASK": {"GaN": {"valence": 0.0, "conduction": 3.11}, "amorphous Al₂SiO₅": {"valence": -0.62, "conduction": 5.9}}, "r²SCAN": {"GaN": {"valence": 0.0, "conduction": 2.36}, "amorphous Al₂SiO₅": {"valence": -0.52, "conduction": 4.1}}, "G₀W₀ from HSE06, in the bulk crystal, on HSE06's scale, with no like correction to the defect's levels": {"known_error": "G₀W₀'s edges aren't shown to be better than the hybrids'. It has no vertex terms or vibrations, its gap of Si is 1.41 eV, or 26% over the 1.12 measured at room temperature, and a start from r²SCAN made seven crystals' gaps 6 to 15% narrower.", "GaN": {"valence": -0.8, "conduction": 3.11}}}, "binding_energy_eV": {"against 3 free H atoms": {"with both in charge +4": {"HSE06": 10.06, "HISS": 10.9, "r²SCAN": 10.2}, "with both in charge +3": {"HSE06": 9.44, "HISS": 10.23, "r²SCAN": 9.58}, "with both in charge +2": {"HSE06": 9.4, "HISS": 9.95, "r²SCAN": 9.43}, "with both in charge +1": {"HSE06": 12.59, "HISS": 12.97, "r²SCAN": 12.83}, "with both in charge 0": {"HSE06": 14.32, "HISS": 14.42, "r²SCAN": 14.0}, "at the valence edge": {"HSE06": 10.62, "HISS": 11.97, "r²SCAN": 10.56}, "at mid-gap": {"HSE06": 13.23, "HISS": 13.85, "r²SCAN": 13.69}, "at the conduction edge": {"HSE06": 10.54, "HISS": 9.52, "r²SCAN": 11.34}}, "against 3 separate atoms of interstitial H, as found at one place 5.1 Å into the GaN": {"at the valence edge, where HSE06 gives that the charge +1": {"HSE06": 1.91, "r²SCAN": 3.37}, "at mid-gap, where HSE06 gives that the charge +1": {"HSE06": 9.33, "r²SCAN": 10.04}, "at the conduction edge, where HSE06 gives that the charge −1": {"HSE06": 8.82, "r²SCAN": 10.08}}}, "reaction_energy_at_mid-gap_eV": {"exchanging atoms with H₂ molecules": {"HSE06": -6.43, "HISS": -7.06, "r²SCAN": -6.68}}, "effect on the gap of GaN": {"bare, it has a deep level in the gap, though the search didn't reach charge +5, which may be lower; with the passivant, it has a deep level in the gap": ["HSE06", "HISS"], "bare, it has a deep level in the gap, though the search didn't reach charge +5, which may be lower; with the passivant, it is neutral across the gap": ["TASK", "r²SCAN"]}, "lowest_held_charges_as_the_Fermi_level_rises_through_that_gap": {"bare": {"HSE06": ["+4", "+3", "+2", "−2", "−3"], "HISS": ["+4", "+3", "+2", "−1", "−2", "−3"], "TASK": ["+4", "+3", "+2", "−1", "−2", "−3"], "r²SCAN": ["+3", "+2", "−1", "−2", "−3"]}, "passivated": {"HSE06": ["+6", "+5", "0"], "HISS": ["+6", "+5", "+4", "+1", "0"], "TASK": ["0"], "r²SCAN": ["0"]}}, "charge_transition_levels_eV": {"bare": {"+4/+3": {"HSE06": 0.56, "HISS": 0.97, "TASK": 0.08, "r²SCAN": -0.01}, "+3/+2": {"HSE06": 1.42, "HISS": 1.63, "TASK": 0.7, "r²SCAN": 0.76}, "+2/+1, which are never the lowest together in HSE06": {"HSE06": 2.11, "HISS": 2.23, "TASK": 1.56, "r²SCAN": 1.51}, "+2/−1": {"HSE06": 1.95, "HISS": 2.22, "TASK": 1.29, "r²SCAN": 1.24}, "+2/−2": {"HSE06": 1.93, "HISS": 2.25, "TASK": 1.31, "r²SCAN": 1.29}, "+1/0, which are never the lowest together in HSE06": {"HSE06": 2.19, "HISS": 2.4, "TASK": 1.34, "r²SCAN": 1.17}, "0/−1, which are never the lowest together in HSE06": {"HSE06": 1.54, "HISS": 2.03, "TASK": 0.98, "r²SCAN": 1.05}, "−1/−2, which are never the lowest together in HSE06": {"HSE06": 1.88, "HISS": 2.33, "TASK": 1.37, "r²SCAN": 1.42}, "−2/−3": {"HSE06": 2.43, "HISS": 2.9, "TASK": 1.93, "r²SCAN": 1.95}}, "passivated": {"+6/+5": {"HSE06": 0.0, "HISS": 0.17, "TASK": -0.36, "r²SCAN": -0.44}, "+5/+4, which are never the lowest together in HSE06": {"HSE06": 0.56, "HISS": 0.9, "TASK": 0.25, "r²SCAN": 0.07}, "+5/0": {"HSE06": 0.52, "HISS": 0.92, "TASK": -0.02, "r²SCAN": -0.06}, "+4/+3, which are never the lowest together in HSE06": {"HSE06": 1.18, "HISS": 1.64, "TASK": 0.91, "r²SCAN": 0.62}, "+3/+2, which are never the lowest together in HSE06": {"HSE06": 1.46, "HISS": 1.91, "TASK": 0.94, "r²SCAN": 0.91}, "+2/+1, which are never the lowest together in HSE06": {"HSE06": -1.08, "HISS": -0.79, "TASK": -2.14, "r²SCAN": -1.89}, "+1/0, which are never the lowest together in HSE06": {"HSE06": 0.46, "HISS": 0.94, "TASK": -0.04, "r²SCAN": -0.01}}}, "agreement_of_the_functionals": {"spread_of_the_binding_energy_at_mid-gap": "0.62 eV, or 5% of HSE06's binding energy", "all_give_the_reaction_with_the_elements_one_sign": true}, "bare_at_mid-gap_in_HSE06": [{"charge": "+2", "net_spin_moment_mu_B": 1, "atoms": [{"atom": "N97", "bonds_angstrom": {"N128": 1.448, "Ga114": 1.985, "Ga82": 1.996, "Ga109": 2.113}, "bond_angles_degrees": [99.6, 101.7, 101.9, 110.5, 118.2, 122.7], "iao_charge": -0.52, "iao_charge_in_the_clean_stack": -0.86}, {"atom": "N96", "bonds_angstrom": {"Ga112": 1.839, "Ga108": 1.848, "Ga81": 1.868}, "bond_angles_degrees": [112.0, 112.0, 114.4], "iao_charge": -0.91, "iao_charge_in_the_clean_stack": -0.85}, {"atom": "N101", "bonds_angstrom": {"N128": 1.445, "Ga117": 1.992, "Ga86": 1.992, "Ga116": 2.097}, "bond_angles_degrees": [100.4, 101.3, 101.3, 110.7, 117.7, 123.5], "iao_charge": -0.52, "iao_charge_in_the_clean_stack": -0.86}, {"atom": "N128", "bonds_angstrom": {"N101": 1.445, "N97": 1.448}, "bond_angles_degrees": [119.0], "iao_charge": -0.06, "iao_charge_in_the_clean_stack": -0.86}, {"atom": "Ga141", "bonds_angstrom": {"O161": 1.872, "O156": 1.907, "N123": 1.918, "N127": 1.922}, "bond_angles_degrees": [98.1, 104.2, 109.4, 113.2, 114.8, 116.3], "iao_charge": 1.03, "iao_charge_in_the_clean_stack": 0.97}, {"atom": "Ga142", "bonds_angstrom": {"O161": 1.894, "N129": 1.933, "N124": 1.944, "O157": 1.999}, "bond_angles_degrees": [87.1, 103.7, 108.5, 115.6, 117.1, 123.7], "iao_charge": 1.01, "iao_charge_in_the_clean_stack": 0.95}, {"atom": "Ga146", "bonds_angstrom": {"O161": 1.874, "O247": 1.901, "N132": 1.904, "N131": 1.906}, "bond_angles_degrees": [92.8, 101.1, 110.6, 113.3, 116.1, 119.8], "iao_charge": 1.0, "iao_charge_in_the_clean_stack": 0.94}, {"atom": "O161", "bonds_angstrom": {"Ga141": 1.872, "Ga146": 1.874, "Ga142": 1.894}, "bond_angles_degrees": [114.9, 121.1, 123.6], "iao_charge": -0.73, "iao_charge_in_the_clean_stack": -0.86}], "distances_across_the_defect_angstrom": {"N101–N128": 1.45, "N97–N128": 1.45, "N97–N101": 2.49, "N96–N128": 2.67, "N97–N96": 3.16, "N96–N101": 3.22}, "new_bonds_angstrom": {"N97–N128": 1.45, "N101–N128": 1.45, "Ga141–O161": 1.87, "Ga142–O161": 1.89, "Ga146–O247": 1.9, "O157–Al265": 1.95, "Al170–O244": 1.99, "Al174–O251": 2.11, "O266–Al271": 2.07}, "broken_bonds_angstrom": {"N128–Ga141": 3.72, "N128–Ga142": 3.34, "N128–Ga146": 3.04, "O161–Al212": 4.01, "O161–Al265": 3.09, "Al170–O247": 3.53, "Al184–O251": 2.74, "O240–Al271": 3.25}, "largest_move_of_a_host_atom_angstrom": {"within 5 Å": 2.53, "beyond": 0.85}, "hirshfeld_spins": {"N128": 0.61}, "hyperfine_couplings_MHz": [{"atom": "Ga114", "isotope": "Ga-69", "isotropic": 177.3, "principal_values": [166.6, 167.6, 197.9]}, {"atom": "Ga117", "isotope": "Ga-69", "isotropic": 176.2, "principal_values": [165.2, 166.3, 197.0]}, {"atom": "N128", "isotope": "N-14", "isotropic": 52.2, "principal_values": [11.4, 12.6, 132.8]}, {"atom": "N96", "isotope": "N-14", "isotropic": 11.4, "principal_values": [8.8, 8.8, 16.7]}], "localised_orbitals": [{"eV": -0.4, "spin": "down", "filling": 1.0, "share_on_the_near_atoms": 0.62, "largest_shares": {"N128": 0.19, "N101": 0.12, "N97": 0.11, "N96": 0.06}}, {"eV": -0.18, "spin": "up", "filling": 1.0, "share_on_the_near_atoms": 0.73, "largest_shares": {"N96": 0.32, "N128": 0.13, "N97": 0.08, "N101": 0.07}}, {"eV": 0.14, "spin": "down", "filling": 1.0, "share_on_the_near_atoms": 0.78, "largest_shares": {"N96": 0.54}}, {"eV": 0.55, "spin": "up", "filling": 1.0, "share_on_the_near_atoms": 0.84, "largest_shares": {"N128": 0.3, "N96": 0.25, "N101": 0.09, "N97": 0.08}}, {"eV": 3.4, "spin": "down", "filling": 0.0, "share_on_the_near_atoms": 0.43, "largest_shares": {"N128": 0.21, "N97": 0.03, "N101": 0.03}}, {"eV": 3.54, "spin": "down", "filling": 0.0, "share_on_the_near_atoms": 0.54, "largest_shares": {"N128": 0.3, "N97": 0.05, "N101": 0.05}}], "included_correction_for_periodic_images_eV": 0.52}], "passivated_in_HSE06": [{"charge": "+6", "net_spin_moment_mu_B": 0, "atoms": [{"atom": "H276", "bonds_angstrom": {"N96": 1.009}, "iao_charge": 0.27}, {"atom": "H277", "bonds_angstrom": {"N97": 1.011}, "iao_charge": 0.27}, {"atom": "H278", "bonds_angstrom": {"N68": 1.018}, "iao_charge": 0.27}, {"atom": "N97", "bonds_angstrom": {"H277": 1.011, "Ga109": 1.932, "Ga114": 1.937, "Ga82": 1.949}, "bond_angles_degrees": [104.9, 105.5, 109.9, 111.9, 112.0, 112.3], "iao_charge": -0.81, "iao_charge_in_the_clean_stack": -0.86}, {"atom": "N96", "bonds_angstrom": {"H276": 1.009, "Ga112": 1.916, "Ga108": 1.923, "Ga81": 1.957}, "bond_angles_degrees": [103.8, 107.7, 108.0, 109.5, 112.5, 114.7], "iao_charge": -0.81, "iao_charge_in_the_clean_stack": -0.85}, {"atom": "N101", "bonds_angstrom": {"N128": 1.098, "Ga117": 2.059}, "bond_angles_degrees": [161.2], "iao_charge": 0.12, "iao_charge_in_the_clean_stack": -0.86}, {"atom": "N128", "bonds_angstrom": {"N101": 1.098, "Ga116": 2.347}, "bond_angles_degrees": [102.2], "iao_charge": 0.07, "iao_charge_in_the_clean_stack": -0.86}, {"atom": "N8", "bonds_angstrom": {"Ga26": 1.905, "Ga22": 1.92, "Ga53": 1.935, "Ga21": 1.948}, "bond_angles_degrees": [87.6, 87.9, 110.6, 115.4, 118.1, 123.5], "iao_charge": -0.87, "iao_charge_in_the_clean_stack": -0.89}], "distances_across_the_defect_angstrom": {"N101–N128": 1.1, "N96–N128": 2.68, "N97–N101": 3.08, "N97–N128": 3.24, "N97–N96": 3.43, "N96–N101": 3.6}, "new_bonds_angstrom": {"N8–Ga53": 1.94, "N12–Ga57": 2.04, "Ga26–O242": 2.0, "N41–Ga86": 1.92, "N68–H278": 1.02, "N96–H276": 1.01, "N97–H277": 1.01, "N101–N128": 1.1, "Ga116–N128": 2.35, "Ga141–O161": 1.92, "Ga142–O161": 1.95, "Ga146–O247": 1.86, "O157–Al265": 1.96, "Al170–O244": 1.98, "Al174–O251": 2.03, "Al181–O200": 1.81, "O266–Al271": 1.98}, "broken_bonds_angstrom": {"N8–Al177": 3.04, "N12–Al181": 3.28, "Ga26–N41": 3.3, "Ga53–N68": 2.98, "Ga57–N72": 3.01, "Ga86–N101": 2.76, "N101–Ga116": 2.79, "N128–Ga141": 4.35, "N128–Ga142": 4.82, "N128–Ga146": 3.41, "O161–Al212": 4.21, "O161–Al265": 3.38, "Al170–O247": 3.67, "O171–Al174": 2.34, "O183–Al234": 2.73, "Al184–O251": 2.74, "O210–Al231": 2.74, "Al220–O242": 3.11, "Al223–O233": 2.58, "O240–Al271": 3.14}, "largest_move_of_a_host_atom_angstrom": {"within 5 Å": 3.18, "beyond": 1.0}, "localised_orbitals": [{"eV": 1.02, "spin": "both", "filling": 0.0, "share_on_the_near_atoms": 0.79, "largest_shares": {"N101": 0.39, "N128": 0.35}}, {"eV": 1.57, "spin": "both", "filling": 0.0, "share_on_the_near_atoms": 0.82, "largest_shares": {"N101": 0.39, "N128": 0.37}}], "included_correction_for_periodic_images_eV": 4.58}, {"charge": "+5", "net_spin_moment_mu_B": 1, "atoms": [{"atom": "H276", "bonds_angstrom": {"N96": 1.01}, "iao_charge": 0.28}, {"atom": "H277", "bonds_angstrom": {"N97": 1.01}, "iao_charge": 0.28}, {"atom": "H278", "bonds_angstrom": {"N68": 1.017}, "iao_charge": 0.28}, {"atom": "N97", "bonds_angstrom": {"H277": 1.01, "Ga109": 1.918, "Ga114": 1.93, "Ga82": 1.937}, "bond_angles_degrees": [104.6, 107.3, 107.6, 110.9, 111.7, 114.3], "iao_charge": -0.81, "iao_charge_in_the_clean_stack": -0.86}, {"atom": "N96", "bonds_angstrom": {"H276": 1.01, "Ga112": 1.919, "Ga108": 1.927, "Ga81": 1.948}, "bond_angles_degrees": [106.4, 106.5, 107.6, 109.4, 111.7, 114.7], "iao_charge": -0.81, "iao_charge_in_the_clean_stack": -0.85}, {"atom": "N101", "bonds_angstrom": {"N128": 1.155, "Ga117": 1.995}, "bond_angles_degrees": [131.5], "iao_charge": -0.1, "iao_charge_in_the_clean_stack": -0.86}, {"atom": "N128", "bonds_angstrom": {"N101": 1.155, "Ga116": 1.981}, "bond_angles_degrees": [130.3], "iao_charge": -0.11, "iao_charge_in_the_clean_stack": -0.86}, {"atom": "N8", "bonds_angstrom": {"Ga26": 1.91, "Ga22": 1.921, "Ga53": 1.935, "Ga21": 1.945}, "bond_angles_degrees": [87.7, 88.0, 109.3, 115.1, 118.3, 124.0], "iao_charge": -0.88, "iao_charge_in_the_clean_stack": -0.89}], "distances_across_the_defect_angstrom": {"N101–N128": 1.15, "N97–N101": 2.83, "N96–N128": 2.84, "N97–N96": 3.44, "N96–N101": 3.45, "N97–N128": 3.48}, "new_bonds_angstrom": {"N8–Ga53": 1.93, "Ga26–O242": 2.06, "N41–Ga86": 1.96, "N68–H278": 1.02, "N96–H276": 1.01, "N97–H277": 1.01, "N101–N128": 1.15, "Ga116–N128": 1.98, "Ga141–O161": 1.91, "Ga142–O161": 1.94, "Ga146–O247": 1.88, "O157–Al265": 1.95, "Al170–O244": 1.99, "Al174–O251": 2.06, "Al181–O200": 1.85, "O266–Al271": 1.99}, "broken_bonds_angstrom": {"N8–Al177": 3.03, "N12–Al181": 2.96, "Ga26–N41": 3.32, "Ga53–N68": 2.98, "Ga86–N101": 2.72, "N101–Ga116": 2.87, "N128–Ga141": 4.45, "N128–Ga142": 4.91, "N128–Ga146": 3.35, "O161–Al212": 4.2, "O161–Al265": 3.37, "Al170–O247": 3.66, "O183–Al234": 2.57, "Al184–O251": 2.73, "O210–Al231": 2.73, "Al220–O242": 3.11, "Al223–O233": 2.55, "O240–Al271": 3.25}, "largest_move_of_a_host_atom_angstrom": {"within 5 Å": 3.26, "beyond": 0.92}, "hirshfeld_spins": {"N101": 0.37, "N128": 0.35, "Ga116": 0.06, "Ga117": 0.06}, "hyperfine_couplings_MHz": [{"atom": "Ga116", "isotope": "Ga-69", "isotropic": 239.5, "principal_values": [208.2, 209.5, 300.9]}, {"atom": "Ga117", "isotope": "Ga-69", "isotropic": 184.4, "principal_values": [155.1, 156.1, 241.8]}, {"atom": "N101", "isotope": "N-14", "isotropic": 25.2, "principal_values": [2.3, 2.6, 70.7]}, {"atom": "N128", "isotope": "N-14", "isotropic": 25.7, "principal_values": [3.6, 4.3, 69.3]}], "localised_orbitals": [{"eV": -0.8, "spin": "up", "filling": 1.0, "share_on_the_near_atoms": 0.46, "largest_shares": {"N12": 0.24, "N101": 0.21, "N128": 0.2}}, {"eV": 1.92, "spin": "down", "filling": 0.0, "share_on_the_near_atoms": 0.71, "largest_shares": {"N101": 0.33, "N128": 0.32, "Ga116": 0.07, "Ga117": 0.07}}, {"eV": 1.98, "spin": "up", "filling": 0.0, "share_on_the_near_atoms": 0.84, "largest_shares": {"N101": 0.39, "N128": 0.39}}, {"eV": 2.26, "spin": "down", "filling": 0.0, "share_on_the_near_atoms": 0.83, "largest_shares": {"N101": 0.38, "N128": 0.38}}], "included_correction_for_periodic_images_eV": 3.19}, {"charge": "+4", "net_spin_moment_mu_B": 2, "atoms": [{"atom": "H276", "bonds_angstrom": {"N96": 1.021}, "iao_charge": 0.29}, {"atom": "H277", "bonds_angstrom": {"N97": 1.021}, "iao_charge": 0.29}, {"atom": "H278", "bonds_angstrom": {"N68": 1.011}, "iao_charge": 0.26}, {"atom": "N97", "bonds_angstrom": {"H277": 1.021, "Ga109": 1.91, "Ga114": 1.918, "Ga82": 1.924}, "bond_angles_degrees": [101.8, 106.3, 108.7, 112.5, 113.0, 113.6], "iao_charge": -0.83, "iao_charge_in_the_clean_stack": -0.86}, {"atom": "N96", "bonds_angstrom": {"H276": 1.021, "Ga112": 1.911, "Ga108": 1.916, "Ga81": 1.932}, "bond_angles_degrees": [102.1, 105.6, 109.0, 110.8, 113.2, 115.2], "iao_charge": -0.83, "iao_charge_in_the_clean_stack": -0.85}, {"atom": "N101", "bonds_angstrom": {"N128": 1.283, "Ga116": 2.009, "Ga117": 2.028, "Ga86": 2.03}, "bond_angles_degrees": [98.0, 98.6, 109.8, 112.2, 116.8, 120.7], "iao_charge": -0.43, "iao_charge_in_the_clean_stack": -0.86}, {"atom": "N128", "bonds_angstrom": {"N101": 1.283}, "iao_charge": -0.21, "iao_charge_in_the_clean_stack": -0.86}, {"atom": "N8", "bonds_angstrom": {"Ga22": 1.906, "Ga26": 1.917, "Ga21": 1.925, "Ga53": 1.963}, "bond_angles_degrees": [87.3, 87.5, 88.6, 119.0, 119.8, 120.8], "iao_charge": -0.89, "iao_charge_in_the_clean_stack": -0.89}], "distances_across_the_defect_angstrom": {"N101–N128": 1.28, "N97–N128": 2.75, "N96–N128": 2.75, "N97–N96": 3.48, "N97–N101": 3.5, "N96–N101": 3.54}, "new_bonds_angstrom": {"N8–Ga53": 1.96, "N68–H278": 1.01, "N96–H276": 1.02, "N97–H277": 1.02, "N101–N128": 1.28, "Ga141–O161": 1.88, "Ga142–O161": 1.91, "Ga146–O247": 1.91, "O157–Al265": 1.95, "Al170–O244": 1.99, "Al174–O251": 2.15, "O266–Al271": 2.09}, "broken_bonds_angstrom": {"N8–Al177": 2.95, "Ga53–N68": 3.03, "N128–Ga141": 3.69, "N128–Ga142": 3.78, "N128–Ga146": 2.57, "O161–Al212": 4.1, "O161–Al265": 3.18, "Al170–O247": 3.6, "Al184–O251": 2.7, "Al223–O233": 2.73, "O240–Al271": 3.3}, "largest_move_of_a_host_atom_angstrom": {"within 5 Å": 2.65, "beyond": 0.86}, "hirshfeld_spins": {"N128": 1.11, "N101": 0.39}, "hyperfine_couplings_MHz": [{"atom": "Ga116", "isotope": "Ga-69", "isotropic": 109.5, "principal_values": [100.1, 100.1, 128.3]}, {"atom": "Ga86", "isotope": "Ga-69", "isotropic": 93.4, "principal_values": [81.3, 81.8, 117.2]}, {"atom": "Ga117", "isotope": "Ga-69", "isotropic": 97.5, "principal_values": [88.4, 88.7, 115.4]}, {"atom": "N128", "isotope": "N-14", "isotropic": 20.1, "principal_values": [-15.7, 36.3, 39.8]}], "localised_orbitals": [{"eV": -0.98, "spin": "up", "filling": 1.0, "share_on_the_near_atoms": 0.74, "largest_shares": {"N128": 0.33, "N101": 0.25}}, {"eV": -0.93, "spin": "up", "filling": 1.0, "share_on_the_near_atoms": 0.72, "largest_shares": {"N128": 0.36, "N101": 0.26}}, {"eV": 2.14, "spin": "down", "filling": 0.0, "share_on_the_near_atoms": 0.83, "largest_shares": {"N128": 0.43, "N101": 0.16}}, {"eV": 2.53, "spin": "down", "filling": 0.0, "share_on_the_near_atoms": 0.8, "largest_shares": {"N128": 0.49, "N101": 0.17}}], "included_correction_for_periodic_images_eV": 2.09}, {"charge": "+3", "net_spin_moment_mu_B": 1, "atoms": [{"atom": "H276", "bonds_angstrom": {"N96": 1.043}, "iao_charge": 0.29}, {"atom": "H277", "bonds_angstrom": {"N97": 1.044}, "iao_charge": 0.29}, {"atom": "H278", "bonds_angstrom": {"N68": 1.009}, "iao_charge": 0.25}, {"atom": "N97", "bonds_angstrom": {"H277": 1.044, "Ga109": 1.908, "Ga114": 1.915, "Ga82": 1.918}, "bond_angles_degrees": [101.2, 106.7, 110.9, 112.2, 112.4, 112.7], "iao_charge": -0.84, "iao_charge_in_the_clean_stack": -0.86}, {"atom": "N96", "bonds_angstrom": {"H276": 1.043, "Ga112": 1.908, "Ga108": 1.915, "Ga81": 1.925}, "bond_angles_degrees": [101.1, 106.5, 110.7, 111.1, 112.4, 114.2], "iao_charge": -0.84, "iao_charge_in_the_clean_stack": -0.85}, {"atom": "N101", "bonds_angstrom": {"N128": 1.388, "Ga116": 1.954, "Ga86": 1.955, "Ga117": 1.97}, "bond_angles_degrees": [97.8, 97.8, 108.2, 110.6, 117.6, 125.0], "iao_charge": -0.51, "iao_charge_in_the_clean_stack": -0.86}, {"atom": "N128", "bonds_angstrom": {"N101": 1.388, "Ga146": 2.077}, "bond_angles_degrees": [108.1], "iao_charge": -0.43, "iao_charge_in_the_clean_stack": -0.86}, {"atom": "N8", "bonds_angstrom": {"Ga22": 1.907, "Ga26": 1.92, "Ga21": 1.925, "Ga53": 1.971}, "bond_angles_degrees": [87.0, 87.2, 88.3, 119.2, 119.7, 120.6], "iao_charge": -0.89, "iao_charge_in_the_clean_stack": -0.89}], "distances_across_the_defect_angstrom": {"N101–N128": 1.39, "N97–N128": 2.75, "N96–N128": 2.76, "N97–N96": 3.43, "N97–N101": 3.46, "N96–N101": 3.49}, "new_bonds_angstrom": {"N8–Ga53": 1.97, "N68–H278": 1.01, "N96–H276": 1.04, "N97–H277": 1.04, "N101–N128": 1.39, "Ga141–O161": 1.85, "Ga142–O161": 1.88, "Ga146–O247": 2.09, "O157–Al265": 1.95, "Al170–O244": 1.98, "Al174–O251": 2.15, "O266–Al271": 2.1}, "broken_bonds_angstrom": {"N8–Al177": 2.94, "Ga53–N68": 3.02, "N128–Ga141": 3.55, "N128–Ga142": 3.62, "O161–Al212": 4.03, "O161–Al265": 3.02, "Al170–O247": 3.64, "Al184–O251": 2.7, "Al223–O233": 2.74, "O240–Al271": 3.28}, "largest_move_of_a_host_atom_angstrom": {"within 5 Å": 2.65, "beyond": 0.9}, "hirshfeld_spins": {"N128": 0.63, "N101": 0.15}, "hyperfine_couplings_MHz": [{"atom": "Ga116", "isotope": "Ga-69", "isotropic": 151.2, "principal_values": [138.8, 140.9, 173.8]}, {"atom": "Ga117", "isotope": "Ga-69", "isotropic": 129.6, "principal_values": [118.3, 120.2, 150.4]}, {"atom": "N128", "isotope": "N-14", "isotropic": 26.6, "principal_values": [-11.4, -8.8, 100.1]}, {"atom": "Ga146", "isotope": "Ga-69", "isotropic": -75.4, "principal_values": [-79.9, -74.9, -71.5]}], "localised_orbitals": [{"eV": -0.46, "spin": "up", "filling": 1.0, "share_on_the_near_atoms": 0.76, "largest_shares": {"N128": 0.42, "N101": 0.23}}, {"eV": -0.03, "spin": "up", "filling": 1.0, "share_on_the_near_atoms": 0.81, "largest_shares": {"N128": 0.38, "N101": 0.19}}, {"eV": 0.27, "spin": "down", "filling": 1.0, "share_on_the_near_atoms": 0.82, "largest_shares": {"N128": 0.4, "N101": 0.17}}, {"eV": 2.84, "spin": "down", "filling": 0.0, "share_on_the_near_atoms": 0.81, "largest_shares": {"N128": 0.52, "N101": 0.13}}], "included_correction_for_periodic_images_eV": 1.16}, {"charge": "+2", "net_spin_moment_mu_B": 0, "atoms": [{"atom": "H276", "bonds_angstrom": {"N128": 1.03}, "iao_charge": 0.28}, {"atom": "H277", "bonds_angstrom": {"N97": 1.046}, "iao_charge": 0.3}, {"atom": "H278", "bonds_angstrom": {"N68": 1.007}, "iao_charge": 0.25}, {"atom": "N97", "bonds_angstrom": {"H277": 1.046, "Ga109": 1.898, "Ga82": 1.907, "Ga114": 1.908}, "bond_angles_degrees": [96.5, 107.4, 111.4, 113.0, 113.4, 113.8], "iao_charge": -0.84, "iao_charge_in_the_clean_stack": -0.86}, {"atom": "N96", "bonds_angstrom": {"Ga112": 1.848, "Ga108": 1.852, "Ga81": 1.858}, "bond_angles_degrees": [110.7, 112.0, 114.8], "iao_charge": -0.94, "iao_charge_in_the_clean_stack": -0.85}, {"atom": "N101", "bonds_angstrom": {"N128": 1.47, "Ga116": 1.912, "Ga86": 1.93, "Ga117": 1.93}, "bond_angles_degrees": [92.5, 100.5, 108.9, 110.4, 119.8, 124.8], "iao_charge": -0.58, "iao_charge_in_the_clean_stack": -0.86}, {"atom": "N128", "bonds_angstrom": {"H276": 1.03, "N101": 1.47, "Ga146": 1.985}, "bond_angles_degrees": [107.9, 108.3, 116.7], "iao_charge": -0.61, "iao_charge_in_the_clean_stack": -0.86}, {"atom": "N8", "bonds_angstrom": {"Ga22": 1.908, "Ga26": 1.922, "Ga21": 1.927, "Ga53": 1.982}, "bond_angles_degrees": [86.6, 86.9, 87.8, 119.1, 119.7, 120.4], "iao_charge": -0.9, "iao_charge_in_the_clean_stack": -0.89}], "distances_across_the_defect_angstrom": {"N101–N128": 1.47, "N97–N128": 2.74, "N96–N128": 2.84, "N97–N96": 3.46, "N97–N101": 3.52, "N96–N101": 3.52}, "new_bonds_angstrom": {"N8–Ga53": 1.98, "N68–H278": 1.01, "N97–H277": 1.05, "N101–N128": 1.47, "N128–H276": 1.03, "Ga141–O161": 1.84, "Ga142–O161": 1.87, "Ga146–O247": 2.12, "O157–Al265": 1.95, "Al170–O244": 1.97, "Al174–O251": 2.14, "O266–Al271": 2.09}, "broken_bonds_angstrom": {"N8–Al177": 2.93, "Ga53–N68": 3.01, "N128–Ga141": 3.54, "N128–Ga142": 3.5, "O161–Al212": 4.0, "O161–Al265": 2.96, "Al170–O247": 3.61, "Al184–O251": 2.72, "Al223–O233": 2.73, "O240–Al271": 3.26}, "largest_move_of_a_host_atom_angstrom": {"within 5 Å": 2.62, "beyond": 0.91}, "localised_orbitals": [{"eV": 0.05, "spin": "both", "filling": 1.0, "share_on_the_near_atoms": 0.75, "largest_shares": {"N96": 0.44, "N128": 0.11}}, {"eV": 0.49, "spin": "both", "filling": 1.0, "share_on_the_near_atoms": 0.87, "largest_shares": {"N128": 0.42, "N101": 0.16}}], "included_correction_for_periodic_images_eV": 0.42}, {"charge": "+1", "net_spin_moment_mu_B": 1, "atoms": [{"atom": "H276", "bonds_angstrom": {"N96": 1.012}, "iao_charge": 0.26}, {"atom": "H277", "bonds_angstrom": {"N101": 1.012}, "iao_charge": 0.26}, {"atom": "H278", "bonds_angstrom": {"N128": 1.014}, "iao_charge": 0.26}, {"atom": "N97", "bonds_angstrom": {"Ga114": 1.939, "Ga109": 1.939, "Ga82": 1.953}, "bond_angles_degrees": [113.6, 115.5, 116.6], "iao_charge": -0.6, "iao_charge_in_the_clean_stack": -0.86}, {"atom": "N96", "bonds_angstrom": {"H276": 1.012, "Ga112": 1.948, "Ga108": 1.952, "Ga81": 1.972}, "bond_angles_degrees": [103.5, 105.4, 110.4, 111.5, 111.5, 114.1], "iao_charge": -0.81, "iao_charge_in_the_clean_stack": -0.85}, {"atom": "N101", "bonds_angstrom": {"H277": 1.012, "Ga116": 1.95, "Ga117": 1.954, "Ga86": 1.963}, "bond_angles_degrees": [104.8, 105.6, 109.5, 110.5, 112.7, 113.2], "iao_charge": -0.81, "iao_charge_in_the_clean_stack": -0.86}, {"atom": "N128", "bonds_angstrom": {"H278": 1.014, "Ga141": 1.94, "Ga146": 1.941, "Ga142": 1.975}, "bond_angles_degrees": [102.6, 104.5, 109.3, 111.9, 113.3, 114.1], "iao_charge": -0.82, "iao_charge_in_the_clean_stack": -0.86}], "distances_across_the_defect_angstrom": {"N96–N101": 3.4, "N97–N96": 3.44, "N97–N101": 3.44, "N96–N128": 3.46, "N97–N128": 3.52, "N101–N128": 3.53}, "new_bonds_angstrom": {"N96–H276": 1.01, "N101–H277": 1.01, "N128–H278": 1.01}, "largest_move_of_a_host_atom_angstrom": {"within 5 Å": 0.22, "beyond": 0.08}, "hirshfeld_spins": {"N97": 0.73}, "hyperfine_couplings_MHz": [{"atom": "Ga109", "isotope": "Ga-69", "isotropic": -105.1, "principal_values": [-107.1, -104.5, -103.6]}, {"atom": "Ga114", "isotope": "Ga-69", "isotropic": -103.5, "principal_values": [-105.2, -102.8, -102.5]}, {"atom": "N97", "isotope": "N-14", "isotropic": 29.4, "principal_values": [-8.5, -8.5, 105.1]}, {"atom": "Ga82", "isotope": "Ga-69", "isotropic": -98.3, "principal_values": [-103.0, -100.2, -91.9]}], "localised_orbitals": [{"eV": 1.18, "spin": "down", "filling": 0.0, "share_on_the_near_atoms": 0.8, "largest_shares": {"N97": 0.63}}], "included_correction_for_periodic_images_eV": 0.13}, {"charge": "0", "net_spin_moment_mu_B": 0, "atoms": [{"atom": "H276", "bonds_angstrom": {"N97": 1.018}, "iao_charge": 0.28}, {"atom": "H277", "bonds_angstrom": {"N101": 1.02}, "iao_charge": 0.28}, {"atom": "H278", "bonds_angstrom": {"N128": 1.02}, "iao_charge": 0.28}, {"atom": "N97", "bonds_angstrom": {"H276": 1.018, "Ga114": 1.941, "Ga109": 1.942, "Ga82": 1.952}, "bond_angles_degrees": [102.1, 102.2, 110.9, 113.0, 113.3, 114.5], "iao_charge": -0.82, "iao_charge_in_the_clean_stack": -0.86}, {"atom": "N96", "bonds_angstrom": {"Ga112": 1.885, "Ga108": 1.89, "Ga81": 1.904}, "bond_angles_degrees": [108.7, 108.8, 110.0], "iao_charge": -0.94, "iao_charge_in_the_clean_stack": -0.85}, {"atom": "N101", "bonds_angstrom": {"H277": 1.02, "Ga116": 1.941, "Ga117": 1.948, "Ga86": 1.954}, "bond_angles_degrees": [102.0, 102.6, 111.6, 112.1, 112.8, 114.9], "iao_charge": -0.82, "iao_charge_in_the_clean_stack": -0.86}, {"atom": "N128", "bonds_angstrom": {"H278": 1.02, "Ga141": 1.93, "Ga146": 1.931, "Ga142": 1.965}, "bond_angles_degrees": [97.7, 109.1, 109.6, 112.0, 112.9, 114.5], "iao_charge": -0.82, "iao_charge_in_the_clean_stack": -0.86}], "distances_across_the_defect_angstrom": {"N97–N96": 3.23, "N96–N101": 3.24, "N96–N128": 3.29, "N97–N101": 3.37, "N97–N128": 3.45, "N101–N128": 3.51}, "new_bonds_angstrom": {"N97–H276": 1.02, "N101–H277": 1.02, "N128–H278": 1.02}, "largest_move_of_a_host_atom_angstrom": {"within 5 Å": 0.18, "beyond": 0.05}, "localised_orbitals": [{"eV": -0.05, "spin": "both", "filling": 1.0, "share_on_the_near_atoms": 0.57, "largest_shares": {"N96": 0.38, "N95": 0.06}}], "included_correction_for_periodic_images_eV": 0.0, "near_atoms_angstrom": {"H276": [-0.8, 0.45, -0.5], "H277": [0.97, -0.01, -0.53], "H278": [-0.16, -0.32, 1.08], "N97": [-1.41, 1.23, -0.76], "N96": [-0.45, -1.86, -0.71], "N101": [1.86, 0.41, -0.8], "N128": [-0.05, -0.17, 2.08], "Ga146": [1.77, 0.36, 2.45], "Ga114": [-0.89, 2.94, -0.01], "Ga117": [2.19, 2.19, -0.09], "Ga109": [-3.12, 0.65, -0.06], "Ga108": [-2.15, -2.37, -0.06], "Ga112": [0.83, -3.1, -0.09], "Ga82": [-1.33, 1.18, -2.71], "Ga142": [-1.37, 1.14, 2.71], "Ga81": [-0.45, -1.87, -2.61], "Ga116": [3.14, -0.9, -0.15], "Ga86": [1.77, 0.4, -2.75], "N68": [-0.01, -0.1, -3.32], "Ga141": [-0.48, -1.97, 2.66], "N127": [0.85, -3.15, 1.87], "N123": [-2.23, -2.41, 1.93], "N100": [2.64, -2.68, -0.73]}}], "hydrogen's_vibrations_in_r²SCAN": {"charge": "0", "stretches_with_only_that_bond's_atoms_moving_per_cm": [{"bond": "N128–H278", "length_angstrom": 1.022, "with_H": {"harmonic": 3377, "anharmonic_fundamental": 3203}, "with_D": {"harmonic": 2468, "anharmonic_fundamental": 2375}}], "harmonic_modes_of_its_H_with_all_other_atoms_held_per_cm": [816, 873, 903, 1006, 1039, 1063, 3260, 3267, 3309], "their_zero_point_energy_eV": {"H": 0.963, "D": 0.681}}, "higher_forms_with_the_passivant": {"charge +6": {"r²SCAN": [{"eV_higher": 3.55, "net_spin_moment_mu_B": 0, "new_bonds_angstrom": {"N8–Ga53": 2.04, "N68–H277": 1.02, "N96–N128": 1.57, "N97–N128": 1.55, "N101–N128": 1.58, "N124–H278": 1.02, "N128–H276": 1.11, "Ga141–O161": 1.86, "Ga142–O158": 1.84, "Ga142–O162": 1.96, "Ga146–O247": 1.9, "O157–Al265": 1.94, "Al170–O244": 2.0, "Al174–O251": 2.15, "O266–Al271": 2.06}, "broken_bonds_angstrom": {"N8–Al177": 3.03, "Ga53–N68": 2.71, "N124–Ga142": 3.43, "N128–Ga141": 3.49, "N128–Ga142": 4.9, "N128–Ga146": 3.43, "O161–Al212": 4.2, "O161–Al265": 3.58, "Al170–O247": 3.59, "Al184–O251": 2.72, "Al220–O236": 2.58, "Al223–O233": 2.51, "O240–Al271": 3.33}}, {"eV_higher": 4.98, "net_spin_moment_mu_B": 0, "new_bonds_angstrom": {"N68–H276": 1.04, "Ga81–H276": 1.93, "N97–N128": 1.37, "N101–N128": 1.38, "N124–H277": 1.02, "N127–H278": 1.02, "Ga141–O161": 1.9, "Ga142–O158": 1.91, "Ga142–O161": 2.13, "Ga142–O162": 2.06, "Ga146–O247": 1.93, "O157–Al265": 1.91, "Al170–O244": 1.96, "Al174–O251": 2.14, "O266–Al271": 2.11}, "broken_bonds_angstrom": {"Ga53–N68": 2.44, "Ga112–N127": 2.75, "N124–Ga142": 3.24, "N128–Ga141": 3.76, "N128–Ga142": 4.29, "N128–Ga146": 3.23, "O154–Al235": 2.84, "O156–Al189": 2.39, "O161–Al212": 4.16, "O161–Al265": 3.17, "Al170–O247": 3.53, "Al184–O251": 2.71, "O240–Al271": 3.35}}, {"eV_higher": 5.26, "net_spin_moment_mu_B": 0, "new_bonds_angstrom": {"N64–Ga109": 2.09, "N97–N128": 1.16, "N124–H276": 1.02, "N127–H277": 1.02, "N131–H278": 1.01, "Ga141–O161": 1.89, "Ga142–O158": 2.0, "Ga142–O161": 2.01, "Ga146–O247": 1.92, "Ga149–O154": 2.04, "O157–Al265": 1.9, "Al170–O244": 1.94, "Al174–O251": 2.17, "O266–Al271": 2.08}, "broken_bonds_angstrom": {"Ga49–N64": 2.41, "Ga82–N97": 2.73, "Ga109–N124": 3.22, "Ga112–N127": 2.82, "N128–Ga141": 3.53, "N128–Ga142": 3.69, "N128–Ga146": 3.39, "N131–Ga149": 3.04, "O154–Al235": 3.13, "O156–Al189": 2.48, "O161–Al212": 4.16, "O161–Al265": 3.16, "Al170–O247": 3.52, "Al184–O251": 2.66, "O240–Al271": 3.5}}, {"eV_higher": 5.7, "net_spin_moment_mu_B": 0, "new_bonds_angstrom": {"N97–N128": 1.36, "N101–N128": 1.4, "N127–H276": 1.02, "N131–H277": 1.02, "N132–H278": 1.02, "Ga141–O161": 1.86, "Ga142–O158": 2.05, "Ga142–O161": 1.96, "Ga146–O247": 1.91, "Ga149–O154": 2.05, "Ga150–H278": 1.88, "O157–Al265": 1.88, "Al170–O244": 1.95, "Al174–O251": 2.16, "O266–Al271": 2.08}, "broken_bonds_angstrom": {"Ga112–N127": 2.85, "N128–Ga141": 3.84, "N128–Ga142": 3.8, "N128–Ga146": 3.11, "N131–Ga149": 3.13, "N132–Ga150": 2.76, "O154–Al235": 3.16, "O156–Al189": 2.38, "O161–Al212": 4.22, "O161–Al265": 3.19, "Al170–O247": 3.57, "Al184–O251": 2.7, "Al223–O233": 2.36, "O240–Al271": 3.55}}]}, "charge +5": {"HSE06": [{"eV_higher": 0.32, "net_spin_moment_mu_B": 1, "new_bonds_angstrom": {"N8–Ga53": 1.95, "N68–H278": 1.01, "N96–H276": 1.01, "N97–H277": 1.01, "N101–N128": 1.17, "Ga117–N128": 2.27, "Ga141–O161": 1.9, "Ga142–O161": 1.93, "Ga146–O247": 1.89, "O157–Al265": 1.95, "Al170–O244": 2.0, "Al174–O251": 2.15, "O266–Al271": 2.07}, "broken_bonds_angstrom": {"N8–Al177": 2.97, "Ga53–N68": 2.96, "N101–Ga117": 2.68, "N128–Ga141": 4.12, "N128–Ga142": 3.9, "N128–Ga146": 2.66, "O161–Al212": 4.18, "O161–Al265": 3.33, "Al170–O247": 3.64, "Al184–O251": 2.69, "Al223–O233": 2.76, "O240–Al271": 3.34}}], "r²SCAN": [{"eV_higher": 0.2, "net_spin_moment_mu_B": 1, "new_bonds_angstrom": {"N8–Ga53": 1.94, "Ga26–O242": 2.05, "N41–Ga86": 2.02, "N68–H278": 1.02, "N96–H276": 1.01, "N97–H277": 1.01, "N101–N128": 1.18, "Ga116–N128": 2.01, "Ga141–O161": 1.9, "Ga142–O161": 1.93, "Ga146–O247": 1.89, "O157–Al265": 1.98, "Al170–O244": 1.95, "Al174–O251": 2.02, "Al181–O200": 1.85, "O217–Al222": 2.24, "O266–Al271": 1.98}, "broken_bonds_angstrom": {"N8–Al177": 3.06, "N12–Al181": 2.9, "Ga26–N41": 3.4, "Ga53–N68": 3.03, "Ga86–N101": 3.22, "N101–Ga116": 2.7, "N128–Ga141": 4.78, "N128–Ga142": 5.07, "N128–Ga146": 3.33, "O161–Al212": 4.16, "O161–Al265": 3.29, "Al170–O247": 3.69, "O183–Al234": 2.79, "Al184–O251": 2.75, "O210–Al231": 2.77, "Al220–O236": 2.89, "Al220–O242": 3.11, "O240–Al271": 3.08}}, {"eV_higher": 0.4, "net_spin_moment_mu_B": 1, "new_bonds_angstrom": {"N8–Ga53": 1.96, "N68–H278": 1.02, "N96–H276": 1.01, "N97–H277": 1.01, "N101–N128": 1.18, "Ga117–N128": 2.2, "Ga141–O161": 1.9, "Ga142–O161": 1.94, "Ga146–O247": 1.89, "O157–Al265": 1.95, "Al170–O244": 2.0, "Al174–O251": 2.13, "O266–Al271": 2.06}, "broken_bonds_angstrom": {"N8–Al177": 2.97, "Ga53–N68": 2.96, "N101–Ga117": 2.69, "N128–Ga141": 4.16, "N128–Ga142": 3.91, "N128–Ga146": 2.65, "O161–Al212": 4.19, "O161–Al265": 3.35, "Al170–O247": 3.64, "Al184–O251": 2.7, "Al223–O233": 2.73, "O240–Al271": 3.35}}, {"eV_higher": 0.48, "net_spin_moment_mu_B": 1, "new_bonds_angstrom": {"N8–Ga53": 1.96, "N68–H278": 1.02, "N96–H276": 1.01, "N97–H277": 1.01, "N101–N128": 1.18, "Ga116–N128": 2.2, "Ga141–O161": 1.9, "Ga142–O161": 1.93, "Ga146–O247": 1.89, "O157–Al265": 1.95, "Al170–O244": 1.99, "Al174–O251": 2.14, "O266–Al271": 2.08}, "broken_bonds_angstrom": {"N8–Al177": 2.97, "Ga53–N68": 2.97, "N101–Ga116": 2.63, "N128–Ga141": 3.83, "N128–Ga142": 4.23, "N128–Ga146": 2.65, "O161–Al212": 4.2, "O161–Al265": 3.35, "Al170–O247": 3.64, "Al184–O251": 2.7, "Al223–O233": 2.7, "O240–Al271": 3.33}}, {"eV_higher": 1.18, "net_spin_moment_mu_B": 1, "new_bonds_angstrom": {"N8–Ga53": 1.96, "N68–H278": 1.01, "N96–H276": 1.02, "N97–N128": 1.4, "N101–N128": 1.4, "N128–H277": 1.05, "Ga141–O161": 1.93, "Ga142–O161": 1.98, "Ga146–O247": 1.86, "O157–Al265": 1.96, "Al170–O244": 2.0, "Al174–O251": 2.15, "O266–Al271": 2.07}, "broken_bonds_angstrom": {"N8–Al177": 2.94, "Ga53–N68": 2.95, "N128–Ga141": 3.84, "N128–Ga142": 3.52, "N128–Ga146": 3.26, "O161–Al212": 4.17, "O161–Al265": 3.36, "Al170–O247": 3.58, "Al184–O251": 2.7, "Al223–O233": 2.68, "O240–Al271": 3.37}}, {"eV_higher": 2.97, "net_spin_moment_mu_B": 1, "new_bonds_angstrom": {"N8–Ga53": 1.96, "Ga53–H277": 1.94, "N68–H277": 1.01, "N97–N128": 1.47, "N101–N128": 1.46, "N124–H278": 1.02, "N128–H276": 1.03, "Ga141–O161": 1.92, "Ga142–O158": 2.06, "Ga142–O161": 2.13, "Ga146–O247": 1.89, "O157–Al265": 1.9, "Al170–O244": 1.97, "Al174–O251": 2.19, "O266–Al271": 2.1}, "broken_bonds_angstrom": {"N8–Al177": 2.91, "Ga53–N68": 2.91, "Ga109–N124": 2.93, "N128–Ga141": 3.72, "N128–Ga142": 4.03, "N128–Ga146": 3.4, "O154–Al235": 2.91, "O156–Al189": 2.47, "O161–Al212": 4.18, "O161–Al265": 3.32, "Al170–O247": 3.56, "Al184–O251": 2.68, "Al223–O233": 2.75, "O240–Al271": 3.48}}, {"eV_higher": 4.78, "net_spin_moment_mu_B": 1, "new_bonds_angstrom": {"N8–Ga53": 1.97, "Ga53–H276": 1.93, "N68–H276": 1.01, "N97–N128": 1.49, "N101–N128": 1.46, "N124–H277": 1.02, "N131–H278": 1.01, "Ga141–O161": 1.9, "Ga142–O158": 2.02, "Ga142–O161": 2.0, "Ga146–O247": 1.93, "Ga149–O154": 2.07, "O157–Al265": 1.89, "Al170–O244": 1.94, "Al174–O251": 2.22, "O266–Al271": 2.1}, "broken_bonds_angstrom": {"N8–Al177": 2.88, "Ga53–N68": 2.87, "Ga109–N124": 2.91, "N128–Ga141": 3.67, "N128–Ga142": 3.83, "N128–Ga146": 3.11, "N131–Ga149": 3.06, "O154–Al235": 3.09, "O156–Al189": 2.48, "O161–Al212": 4.11, "O161–Al265": 3.1, "Al170–O247": 3.48, "Al184–O251": 2.66, "Al223–O233": 2.71, "O240–Al271": 3.55}}, {"eV_higher": 5.4, "net_spin_moment_mu_B": 1, "new_bonds_angstrom": {"N64–Ga109": 2.13, "N93–H278": 1.02, "N97–N128": 1.48, "N101–N128": 1.46, "N124–H276": 1.02, "N131–H277": 1.02, "Ga141–O161": 1.9, "Ga142–O158": 2.03, "Ga142–O161": 2.0, "Ga146–O247": 1.93, "Ga149–O154": 2.05, "O157–Al265": 1.89, "Al170–O244": 1.94, "Al174–O251": 2.19, "O266–Al271": 2.09}, "broken_bonds_angstrom": {"Ga78–N93": 2.65, "Ga109–N124": 3.23, "N128–Ga141": 3.72, "N128–Ga142": 3.85, "N128–Ga146": 3.16, "N131–Ga149": 3.07, "O154–Al235": 3.12, "O156–Al189": 2.49, "O161–Al212": 4.11, "O161–Al265": 3.12, "Al170–O247": 3.49, "Al184–O251": 2.66, "O240–Al271": 3.51}}]}, "charge +4": {"HSE06": [{"eV_higher": 0.2, "net_spin_moment_mu_B": 2, "new_bonds_angstrom": {"N8–Ga53": 1.96, "N68–H278": 1.01, "N96–H276": 1.02, "N97–H277": 1.01, "N101–N128": 1.26, "Ga116–N128": 1.96, "Ga141–O161": 1.89, "Ga142–O161": 1.92, "Ga146–O247": 1.91, "O157–Al265": 1.95, "Al170–O244": 1.99, "Al174–O251": 2.15, "O266–Al271": 2.09}, "broken_bonds_angstrom": {"N8–Al177": 2.94, "Ga53–N68": 2.95, "N101–Ga116": 2.62, "N128–Ga141": 3.87, "N128–Ga142": 4.29, "N128–Ga146": 2.66, "O161–Al212": 4.17, "O161–Al265": 3.3, "Al170–O247": 3.63, "Al184–O251": 2.69, "Al223–O233": 2.71, "O240–Al271": 3.3}}, {"eV_higher": 0.41, "net_spin_moment_mu_B": 2, "new_bonds_angstrom": {"N8–Ga53": 1.94, "Ga26–O242": 2.07, "N41–Ga86": 2.11, "N68–H278": 1.01, "Ga86–N128": 2.15, "N96–H276": 1.02, "N97–H277": 1.02, "N101–N128": 1.26, "Ga116–N128": 1.93, "Ga141–O161": 1.89, "Ga142–O161": 1.92, "Ga146–O247": 1.91, "O157–Al265": 2.0, "O162–Al265": 2.23, "Al170–O244": 1.94, "Al174–O251": 2.01, "Al181–O200": 1.94, "O182–Al261": 2.17, "O217–Al222": 2.15, "O266–Al271": 1.98}, "broken_bonds_angstrom": {"N8–Al177": 3.08, "N12–Al181": 2.49, "Ga26–N41": 3.41, "Ga53–N68": 2.97, "Ga86–N101": 3.04, "N101–Ga116": 2.61, "N128–Ga141": 4.79, "N128–Ga142": 5.16, "N128–Ga146": 3.43, "O161–Al212": 4.13, "O161–Al265": 3.24, "Al170–O247": 3.74, "O183–Al234": 2.75, "Al184–O251": 2.74, "Al220–O242": 3.05, "Al223–O233": 2.64, "O240–Al271": 3.13}}], "r²SCAN": [{"eV_higher": 0.18, "net_spin_moment_mu_B": 2, "new_bonds_angstrom": {"N8–Ga53": 1.97, "N68–H278": 1.01, "N96–H276": 1.02, "N97–H277": 1.02, "N101–N128": 1.27, "Ga116–N128": 1.95, "Ga141–O161": 1.89, "Ga142–O161": 1.92, "Ga146–O247": 1.92, "O157–Al265": 1.95, "Al170–O244": 1.99, "Al174–O251": 2.14, "O266–Al271": 2.08}, "broken_bonds_angstrom": {"N8–Al177": 2.95, "Ga53–N68": 2.94, "N101–Ga116": 2.62, "N128–Ga141": 3.86, "N128–Ga142": 4.29, "N128–Ga146": 2.65, "O161–Al212": 4.17, "O161–Al265": 3.31, "Al170–O247": 3.63, "Al184–O251": 2.71, "Al223–O233": 2.67, "O240–Al271": 3.31}}, {"eV_higher": 0.31, "net_spin_moment_mu_B": 2, "new_bonds_angstrom": {"N8–Ga53": 1.95, "Ga26–O242": 2.05, "N41–Ga86": 2.13, "N68–H278": 1.02, "Ga86–N128": 2.14, "N96–H276": 1.02, "N97–H277": 1.02, "N101–N128": 1.26, "Ga116–N128": 1.93, "Ga141–O161": 1.89, "Ga142–O161": 1.92, "Ga146–O247": 1.91, "O157–Al265": 1.99, "O162–Al265": 2.22, "Al170–O244": 1.93, "Al174–O251": 2.02, "Al181–O200": 1.93, "O182–Al261": 2.27, "O217–Al222": 2.19, "O266–Al271": 1.98}, "broken_bonds_angstrom": {"N8–Al177": 3.07, "N12–Al181": 2.5, "Ga26–N41": 3.44, "Ga53–N68": 2.98, "Ga86–N101": 3.03, "N101–Ga116": 2.62, "N128–Ga141": 4.8, "N128–Ga142": 5.17, "N128–Ga146": 3.44, "O161–Al212": 4.14, "O161–Al265": 3.26, "Al170–O247": 3.72, "O183–Al234": 2.79, "Al184–O251": 2.75, "O210–Al231": 2.74, "Al220–O236": 2.88, "Al220–O242": 3.13, "O240–Al271": 3.07}}, {"eV_higher": 0.34, "net_spin_moment_mu_B": 0, "new_bonds_angstrom": {"N8–Ga53": 1.97, "N68–H278": 1.01, "N96–H276": 1.01, "N97–H277": 1.02, "N101–N128": 1.25, "Ga117–N128": 1.99, "Ga141–O161": 1.88, "Ga142–O161": 1.91, "Ga146–O247": 2.0, "O157–Al265": 1.94, "Al170–O244": 1.99, "Al174–O251": 2.13, "O266–Al271": 2.06}, "broken_bonds_angstrom": {"N8–Al177": 2.96, "Ga53–N68": 3.01, "N101–Ga117": 2.62, "N128–Ga141": 4.12, "N128–Ga142": 3.83, "O161–Al212": 4.17, "O161–Al265": 3.28, "Al170–O247": 3.69, "Al184–O251": 2.71, "Al223–O233": 2.74, "O240–Al271": 3.33}}, {"eV_higher": 0.42, "net_spin_moment_mu_B": 0, "new_bonds_angstrom": {"N8–Ga53": 1.97, "N68–H278": 1.01, "N96–H276": 1.01, "N97–H277": 1.01, "N101–N128": 1.25, "Ga116–N128": 1.99, "Ga141–O161": 1.88, "Ga142–O161": 1.91, "Ga146–O247": 2.0, "O157–Al265": 1.95, "Al170–O244": 1.98, "Al174–O251": 2.13, "O266–Al271": 2.07}, "broken_bonds_angstrom": {"N8–Al177": 2.96, "Ga53–N68": 3.01, "N101–Ga116": 2.59, "N128–Ga141": 3.79, "N128–Ga142": 4.18, "O161–Al212": 4.18, "O161–Al265": 3.28, "Al170–O247": 3.69, "Al184–O251": 2.71, "Al223–O233": 2.71, "O240–Al271": 3.31}}, {"eV_higher": 0.71, "net_spin_moment_mu_B": 0, "new_bonds_angstrom": {"N8–Ga53": 1.95, "Ga26–O242": 2.06, "N41–Ga86": 2.18, "N68–H278": 1.02, "Ga86–N128": 2.18, "N96–H276": 1.01, "N97–H277": 1.02, "N101–N128": 1.25, "N101–Ga146": 2.19, "Ga116–N128": 1.93, "Ga141–O161": 1.88, "Ga142–O161": 1.91, "Ga146–O247": 1.99, "O157–Al265": 1.99, "O162–Al265": 2.19, "Al170–O244": 1.92, "Al174–O251": 2.01, "Al181–O200": 1.89, "O182–Al261": 2.21, "O217–Al222": 2.16, "O266–Al271": 1.98}, "broken_bonds_angstrom": {"N8–Al177": 3.08, "N12–Al181": 2.7, "Ga26–N41": 3.47, "Ga53–N68": 3.04, "Ga86–N101": 3.13, "N101–Ga116": 2.59, "N128–Ga141": 4.77, "N128–Ga142": 5.09, "N128–Ga146": 3.1, "O161–Al212": 4.15, "O161–Al265": 3.25, "Al170–O247": 3.77, "O183–Al234": 2.8, "Al184–O251": 2.75, "O210–Al231": 2.73, "Al220–O236": 2.89, "Al220–O242": 3.12, "O240–Al271": 3.05}}]}, "charge +3": {"HSE06": [{"eV_higher": 0.18, "net_spin_moment_mu_B": 1, "new_bonds_angstrom": {"N8–Ga53": 1.97, "N68–H278": 1.01, "N97–H277": 1.02, "N101–N128": 1.36, "N128–H276": 1.08, "Ga141–O161": 1.86, "Ga142–O161": 1.89, "Ga146–O247": 2.01, "O157–Al265": 1.95, "Al170–O244": 1.98, "Al174–O251": 2.14, "O266–Al271": 2.09}, "broken_bonds_angstrom": {"N8–Al177": 2.94, "Ga53–N68": 3.01, "N128–Ga141": 3.55, "N128–Ga142": 3.69, "O161–Al212": 4.06, "O161–Al265": 3.07, "Al170–O247": 3.64, "Al184–O251": 2.71, "Al223–O233": 2.73, "O240–Al271": 3.28}}], "r²SCAN": [{"eV_higher": 0.16, "net_spin_moment_mu_B": 1, "new_bonds_angstrom": {"N8–Ga53": 1.98, "N68–H278": 1.01, "Ga86–N128": 1.9, "N96–H276": 1.02, "N97–H277": 1.03, "N101–N128": 1.34, "N101–Ga146": 2.05, "Ga116–N128": 1.87, "Ga141–O161": 1.85, "Ga142–O161": 1.89, "Ga146–O247": 2.03, "O157–Al265": 2.0, "O162–Al265": 2.16, "Al170–O244": 1.91, "Al174–O251": 2.04, "O182–Al261": 2.24, "O266–Al271": 1.99}, "broken_bonds_angstrom": {"N8–Al177": 2.96, "Ga53–N68": 2.97, "Ga86–N101": 2.9, "N101–Ga116": 2.66, "N128–Ga141": 4.65, "N128–Ga142": 5.01, "N128–Ga146": 2.99, "O161–Al212": 4.1, "O161–Al265": 3.17, "Al170–O247": 3.74, "O183–Al234": 2.65, "Al184–O251": 2.76, "Al220–O236": 2.58, "Al223–O233": 2.63, "O240–Al271": 3.16}}, {"eV_higher": 0.31, "net_spin_moment_mu_B": 1, "new_bonds_angstrom": {"N8–Ga53": 1.98, "N68–H278": 1.01, "N96–H276": 1.03, "N97–H277": 1.02, "N101–N128": 1.35, "Ga116–N128": 1.91, "Ga141–O161": 1.86, "Ga142–O161": 1.89, "Ga146–O247": 2.1, "O157–Al265": 1.95, "Al170–O244": 1.98, "Al174–O251": 2.12, "O266–Al271": 2.07}, "broken_bonds_angstrom": {"N8–Al177": 2.94, "Ga53–N68": 2.97, "N101–Ga116": 2.55, "N128–Ga141": 3.72, "N128–Ga142": 4.13, "O161–Al212": 4.13, "O161–Al265": 3.2, "Al170–O247": 3.67, "Al184–O251": 2.72, "Al223–O233": 2.69, "O240–Al271": 3.29}}, {"eV_higher": 2.92, "net_spin_moment_mu_B": 1, "new_bonds_angstrom": {"N8–Ga53": 2.03, "N68–H277": 1.02, "N96–H276": 1.02, "N127–H278": 1.01, "Ga140–O158": 2.13, "Ga140–O162": 2.03}, "broken_bonds_angstrom": {"N8–Al177": 3.0, "Ga53–N68": 3.13, "N127–Ga140": 3.26}}, {"eV_higher": 2.94, "net_spin_moment_mu_B": 3, "new_bonds_angstrom": {"N8–Ga53": 2.03, "N68–H277": 1.03, "N96–H276": 1.02, "N127–H278": 1.01, "Ga140–O158": 2.13, "Ga140–O162": 2.03}, "broken_bonds_angstrom": {"N8–Al177": 3.0, "Ga53–N68": 3.13, "N127–Ga140": 3.26}}]}, "charge +2": {"r²SCAN": [{"eV_higher": 1.65, "net_spin_moment_mu_B": 2, "new_bonds_angstrom": {"N8–Ga53": 2.05, "N68–H277": 1.03, "N96–H276": 1.02, "N127–H278": 1.01, "Ga140–O158": 2.15, "Ga140–O162": 2.03}, "broken_bonds_angstrom": {"N8–Al177": 3.0, "Ga53–N68": 3.04, "N127–Ga140": 3.26}}, {"eV_higher": 2.29, "net_spin_moment_mu_B": 0, "new_bonds_angstrom": {"N8–Ga53": 2.05, "N68–H277": 1.03, "N96–H276": 1.02, "N127–H278": 1.01, "Ga140–O158": 2.14, "Ga140–O162": 2.03}, "broken_bonds_angstrom": {"N8–Al177": 3.01, "Ga53–N68": 3.05, "N127–Ga140": 3.25}}]}, "charge +1": {"r²SCAN": [{"eV_higher": 0.05, "net_spin_moment_mu_B": 1, "new_bonds_angstrom": {"N96–H277": 1.01, "N97–H276": 1.01, "N128–H278": 1.02}}, {"eV_higher": 0.1, "net_spin_moment_mu_B": 1, "new_bonds_angstrom": {"N96–H278": 1.01, "N97–H276": 1.01, "N101–H277": 1.01}}, {"eV_higher": 1.51, "net_spin_moment_mu_B": 1, "new_bonds_angstrom": {"N8–Ga53": 1.99, "N68–H278": 1.01, "N97–H277": 1.02, "N128–H276": 1.02}, "broken_bonds_angstrom": {"N8–Al177": 2.91, "Ga53–N68": 2.98}}, {"eV_higher": 3.79, "net_spin_moment_mu_B": 1, "new_bonds_angstrom": {"N8–Ga53": 2.06, "N68–H277": 1.04, "N96–H276": 1.03, "N127–H278": 1.01, "Ga140–O158": 2.15, "Ga140–O162": 2.03}, "broken_bonds_angstrom": {"N8–Al177": 3.01, "Ga53–N68": 3.02, "N127–Ga140": 3.24}}, {"eV_higher": 4.74, "net_spin_moment_mu_B": 1, "new_bonds_angstrom": {"N68–H277": 1.03, "N97–H276": 1.03, "N127–H278": 1.04}}]}, "charge 0": {"r²SCAN": [{"eV_higher": 0.03, "net_spin_moment_mu_B": 0, "new_bonds_angstrom": {"N96–H276": 1.02, "N101–H277": 1.02, "N128–H278": 1.02}}, {"eV_higher": 0.07, "net_spin_moment_mu_B": 0, "new_bonds_angstrom": {"N96–H277": 1.02, "N97–H276": 1.02, "N128–H278": 1.02}}, {"eV_higher": 0.22, "net_spin_moment_mu_B": 0, "new_bonds_angstrom": {"N96–H277": 1.02, "N97–H276": 1.02, "N101–H278": 1.02}}, {"eV_higher": 2.37, "net_spin_moment_mu_B": 0, "new_bonds_angstrom": {"N68–H278": 1.05, "N101–H276": 1.02, "N128–H277": 1.03}}, {"eV_higher": 5.39, "net_spin_moment_mu_B": 0, "new_bonds_angstrom": {"N68–H277": 1.03, "N127–H278": 1.04, "N128–H276": 1.03}}]}}, "run_times": ["r²SCAN relaxation in our DFT code, 87 runs (274 to 276 atoms): 106 to 1,384 s each on 16 vCPUs (AMD EPYC, AMD EPYC 9755, AMD EPYC 9R45, Intel Xeon, Intel Xeon 6975P-C, Intel Xeon Platinum 8259CL, Intel Xeon Platinum 8488C).", "search of the defect's forms with the learned potential PET-MAD, 6 runs (274 to 277 atoms): 185 to 590 s each on 16 vCPUs (AMD EPYC).", "r²SCAN single point with a search for lower states in our DFT code, 12 runs (274 to 276 atoms): 134 to 1,951 s each on 16 vCPUs (AMD EPYC, AMD EPYC 9755, Intel Xeon, Intel Xeon 6975P-C, Intel Xeon Platinum 8488C).", "r²SCAN rough single points on the proposed forms in our DFT code, 16 runs (274 to 277 atoms): 99 to 410 s each on 16 vCPUs (AMD EPYC, Intel Xeon, Intel Xeon 6975P-C).", "relaxations with a learned potential, and not DFT, 27 runs (274 to 277 atoms): 8 to 21 s each on one shared H100.", "HSE06 relaxation in our DFT code, 9 runs (274 to 276 atoms): 321 to 1,401 s each on 16 vCPUs (AMD EPYC, Intel Xeon, Intel Xeon 6975P-C).", "HSE06 single point with a search for lower states in our DFT code (275 atoms): 43 s on one H200.", "HSE06 relaxation in our DFT code, 7 runs (274 to 276 atoms): 550 to 1,431 s each on 32 vCPUs (AMD EPYC, Intel Xeon).", "HSE06 single point with a search for lower states in our DFT code, 11 runs (274 to 276 atoms): 683 to 4,771 s each on 32 vCPUs (AMD EPYC, Intel Xeon).", "HSE06 relaxation in our DFT code, 14 runs (274 to 277 atoms): 19 to 69 s each on one H100.", "r²SCAN relaxation in our DFT code, 81 runs (275 to 277 atoms): 11 to 50 s each on one H100.", "r²SCAN single point with a search for lower states in our DFT code, 9 runs (277 atoms): 14 to 34 s each on one H100.", "HSE06 single point with a search for lower states in our DFT code, 9 runs (277 atoms): 40 to 128 s each on one H100.", "HISS single point with a search for lower states in our DFT code, 16 runs (274 to 277 atoms): 55 to 245 s each on one H100.", "TASK single point with a search for lower states in our DFT code, 15 runs (274 to 277 atoms): 13 to 35 s each on one H100.", "TASK single point with a search for lower states in our DFT code (275 atoms): 131 s on 16 vCPUs (AMD EPYC).", "r²SCAN displacements of hydrogen in our DFT code (277 atoms): 1,257 s on 16 vCPUs (Intel Xeon 6975P-C)."]}